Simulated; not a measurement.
{"film": "amorphous In–Ga–Zn oxide (In:Ga:Zn = 2:1:1)", "defect": "an oxygen vacancy", "method": "Plane-wave PAW DFT in VASP 6.6.1, with the potentials In_d, Ga_d_GW, Zn, O and H, at 450 eV, in a periodic amorphous cell of about 72 metal atoms, made self-consistent at the one k-point (¼, ¼, ¼). Each run begins with a rough one in PBEsol, which in a charged cell gives a BRMIX warning, as it starts from neutral atoms. Every run is a single point at a structure that r²SCAN relaxed in our DFT code, in a cell that a learned potential had quenched. A defect's structure is a minimum from a search about one site. It needn't be the lowest there, nor its charge the stable one. The cell has one defect for about 100 O, and a uniform background cancels any charge. Its O are matched to the perfect film's by the least movement, which also names any vacant site, and a distance from the defect is from the nearest of that site and its H. The O K edge is the absorption of X-rays by one O's 1s electron, in the dipole approximation, as the mean of three polarisations. The cell is made self-consistent, without spin, with a whole 1s electron or half of one taken from that O and from the cell, in the meta-GGA r²SCAN or LAK. With that density held, the empty levels are found at four special k-points. A line's energy is its level, plus the cost in total energy of the whole hole in the same functional, plus one constant for each method, which puts crystalline ZnO's highest peak at 537.6 eV, the median of seven published spectra, which span 1.1 eV. Lines are Gaussians, 1 eV wide at half height, and there are no vibrations or excitations of a second electron. Everything is for 528 to 548 eV. The edge is where the cross-section first reaches 0.25 Mb, the mean energy is weighted by it, and a peak is a maximum that stands out by 3% of the highest. An initial-state shift is the depth of r²SCAN's 1s level with no hole, less the mean in the perfect cell. For that, the levels of the half of the atoms that lie furthest from the defect are aligned with the perfect cell's. The O is the hydroxyl's, or at a vacancy the one within 4 Å whose level the vacancy changes most, up or down. It's compared with the O at the same site of the perfect film. A film's spectrum would be the mean over all its O. The initial-state shifts aren't corrected for the charged defect's periodic images or background. In, Ga and Zn count as bonded to O within 2.65, 2.35 and 2.5 Å, and to H within 2.45, 2.2 and 2.25, and H to O within 1.3.", "film's_making": "The film is modelled by 8 cubic, periodic and stoichiometric cells of 171 atoms, with no surface and no hydrogen of their own. A learned potential cooled each from a melt, at 10 K/ps from 1,900 to 700 K, at no pressure. r²SCAN relaxed the cells to zero pressure, though a cube keeps a shear stress of about 1 GPa, and aged them: it put a vacancy (neutral, and +2) or a proton at each O, or a hydride beside each metal atom, relaxed, undid that and relaxed again, and kept any form that was over 0.04 eV lower with no O–O or metal–metal bond. A wider search can still find lower ones. A sputtered or ALD film isn't made so, and its structure may differ.", "known_errors": "At three sites in r²SCAN with a whole hole, a 3×3×3 mesh in place of the four k-points changed the cross-section by 1% on average, and moved the edge and peaks by at most 0.1 eV, though a faint peak can come or go. No larger cell was tried, and no second code has repeated a spectrum.", "lab_check": "Six measured peaks of crystalline β-Ga₂O₃, In₂O₃ and Mg(OH)₂ were compared with our nearest ones. On the scale that we had fixed beforehand, from the highest peaks of ZnO and MgO, r²SCAN's with a whole hole were 1.0 eV off on average, or 30% of the peaks' spacing, which misses our bar of 15%. That matched different peaks of MgO, so after seeing the spectra we set the scale here on ZnO alone. On it the miss is 0.5 eV (15%) with a whole hole in either functional, which is no fresh test. Half a hole does as well on the oxides, but gives no separate first peak in the hydroxide. The heights weren't checked, and we found no measured spectrum of a film like these or of a defect.", "series": "O K edges: oxygen vacancies in amorphous In–Ga–Zn oxide (In:Ga:Zn = 2:1:1)", "cell": {"name": "cell 3, site 80, from a later search", "atoms_with_no_defect": "In36 Ga18 Zn18 O99", "side_Å": 13.0, "film's_density_g/cm³": 6.1}, "charge": "+2", "metals_about_the_vacant_site_in_the_perfect_film": "InGa2", "atoms_within_4_Å_of_the_defect_or_described_below,_by_their_numbers_in_this_cell,_xyz_in_Å": "the vacant site: 0.00 0.00 0.00; Ga 52: -0.44 -1.58 0.31; O 162: 1.25 -0.93 0.83; O 90: -1.96 -0.48 0.77; Ga 37: 1.81 0.86 0.93; O 110: 0.39 2.01 0.94; In 6: -1.61 1.63 0.10; O 133: -1.27 -2.00 -1.29; O 146: 2.42 1.04 -0.87; O 169: 1.49 -2.24 -1.45; Zn 68: 2.77 -0.92 -1.04; O 94: -2.61 0.60 -1.62; O 150: -0.53 2.77 -1.38; In 28: 0.02 -1.59 -2.93; O 113: -0.32 -3.02 1.39; O 122: -0.04 0.42 -3.34; O 99: -1.94 1.85 2.27; In 16: 1.26 1.97 -2.74; In 35: -3.29 -1.37 -0.80; In 24: -2.31 -0.25 2.88; O 100: -0.48 -0.67 3.77; In 15: 1.76 -3.16 1.39; O 75: 3.11 1.09 2.16; Zn 69: -1.86 1.04 -3.32", "about_this_form": ["The film doesn't go back once this defect is undone, so its changes include a lasting rearrangement."], "O": "atom 94", "is": "the most changed O within 4 Å", "neighbours_(and_how_many_O_each_metal_has)": "Ga at 1.85 Å (4 O), Zn at 1.91 Å (4 O), In at 2.23 Å (5 O), In at 2.24 Å (6 O)", "from_the_defect_Å": 3.13, "in_the_perfect_film": "Ga at 1.80 Å (4 O), Zn at 1.88 Å (4 O), In at 2.17 Å (6 O)", "moved_from_there_Å": 0.26, "initial-state_shift_in_r²SCAN_eV": 0.64, "of_which_the_change_from_the_perfect_film_eV": 0.85, "absorption_in_the_perfect_film": {"cross-section_in_Mb_at_every_0.5_eV_from_528_eV": {"r²SCAN, whole hole": "0.00 0.00 0.00 0.00 0.00 0.02 0.07 0.15 0.30 0.51 0.76 0.81 0.68 0.61 0.70 0.87 0.85 0.75 0.80 0.85 0.77 0.73 0.70 0.60 0.54 0.51 0.51 0.53 0.50 0.47 0.47 0.47 0.44 0.42 0.41 0.42 0.39 0.35 0.33 0.33 0.36", "r²SCAN, half a hole": "0.00 0.00 0.00 0.00 0.02 0.05 0.10 0.19 0.30 0.44 0.57 0.70 0.74 0.74 0.80 0.86 0.82 0.83 0.91 0.93 0.91 0.92 0.86 0.77 0.71 0.68 0.69 0.65 0.59 0.59 0.61 0.58 0.54 0.51 0.52 0.49 0.44 0.41 0.40 0.43 0.41", "LAK, whole hole": "0.00 0.00 0.00 0.00 0.01 0.03 0.08 0.18 0.33 0.54 0.75 0.75 0.64 0.62 0.70 0.84 0.81 0.72 0.76 0.79 0.73 0.70 0.67 0.57 0.53 0.51 0.51 0.52 0.49 0.46 0.46 0.45 0.42 0.41 0.40 0.40 0.37 0.35 0.33 0.33 0.35"}, "peaks_in_eV_(and_Mb)": {"r²SCAN, whole hole": "533.3 (0.83), 535.7 (0.89), 537.4 (0.85)", "r²SCAN, half a hole": "535.5 (0.86), 537.3 (0.94), 542.9 (0.61)", "LAK, whole hole": "533.2 (0.78), 535.7 (0.86), 537.4 (0.80)"}, "edge_eV": {"r²SCAN, whole hole": 531.84, "r²SCAN, half a hole": 531.8, "LAK, whole hole": 531.76}, "mean_energy_eV": {"r²SCAN, whole hole": 538.82, "r²SCAN, half a hole": 539.15, "LAK, whole hole": 538.79}}, "absorption_with_the_defect": {"cross-section_in_Mb_at_every_0.5_eV_from_528_eV": {"r²SCAN, whole hole": "0.00 0.00 0.00 0.00 0.00 0.00 0.01 0.05 0.15 0.38 0.65 0.83 0.86 0.74 0.67 0.80 0.97 0.95 0.84 0.83 0.89 0.85 0.67 0.53 0.48 0.49 0.51 0.53 0.56 0.55 0.49 0.48 0.47 0.41 0.36 0.33 0.34 0.37 0.35 0.30 0.28", "r²SCAN, half a hole": "0.00 0.00 0.00 0.00 0.00 0.01 0.04 0.10 0.22 0.39 0.54 0.66 0.76 0.77 0.75 0.89 1.00 0.95 0.85 0.96 1.16 1.09 0.85 0.69 0.66 0.64 0.62 0.66 0.68 0.63 0.64 0.66 0.59 0.51 0.44 0.41 0.45 0.44 0.38 0.34 0.33", "LAK, whole hole": "0.00 0.00 0.00 0.00 0.00 0.00 0.02 0.05 0.18 0.44 0.68 0.81 0.78 0.69 0.70 0.82 0.92 0.88 0.78 0.78 0.84 0.79 0.63 0.51 0.46 0.48 0.51 0.53 0.55 0.54 0.48 0.47 0.45 0.40 0.36 0.33 0.33 0.36 0.34 0.30 0.28"}, "peaks_in_eV_(and_Mb)": {"r²SCAN, whole hole": "533.8 (0.87), 536.2 (0.99), 538.1 (0.90), 542.2 (0.57), 546.6 (0.37)", "r²SCAN, half a hole": "534.2 (0.78), 536.1 (1.00), 538.1 (1.17), 541.9 (0.68), 543.3 (0.67), 546.2 (0.46)", "LAK, whole hole": "533.6 (0.82), 536.1 (0.93), 538.1 (0.84), 542.2 (0.56), 546.5 (0.36)"}, "edge_eV": {"r²SCAN, whole hole": 532.25, "r²SCAN, half a hole": 532.08, "LAK, whole hole": 532.16}, "mean_energy_eV": {"r²SCAN, whole hole": 538.86, "r²SCAN, half a hole": 539.18, "LAK, whole hole": 538.83}}, "change_from_the_perfect_film_eV": {"edge": {"r²SCAN, whole hole": 0.41, "r²SCAN, half a hole": 0.28, "LAK, whole hole": 0.4}, "mean energy": {"r²SCAN, whole hole": 0.04, "r²SCAN, half a hole": 0.03, "LAK, whole hole": 0.04}}, "run_times": ["r²SCAN ground state, with core levels and field gradients, in VASP, 2 runs (170 to 171 atoms): 623 to 799 s each on 16 vCPUs (AMD EPYC, Intel Xeon).", "r²SCAN single point with a core hole, and its absorption at that density, in VASP, 2 runs (170 to 171 atoms): 1,968 to 1,987 s each on 16 vCPUs (AMD EPYC).", "r²SCAN single point with half a core hole, and its absorption at that density, in VASP, 2 runs (170 to 171 atoms): 2,213 to 2,767 s each on 16 vCPUs (AMD EPYC, Intel Xeon).", "LAK single point with a core hole, and its absorption at that density, in VASP, 2 runs (170 to 171 atoms): 1,626 to 3,510 s each on 16 vCPUs (AMD EPYC, Intel Xeon).", "LAK ground state, with core levels and field gradients, in VASP, 2 runs (170 to 171 atoms): 622 to 1,069 s each on 16 vCPUs (AMD EPYC)."]}